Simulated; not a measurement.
{"formula": "Ti2TaMn2", "space_group": "Cmcm", "property": "magnetic ground state among collinear orders", "method": {"name": "r²SCAN", "program": "dft", "known_error": "On metals of V to Ni other than oxides and halides in our tests, it told rightly whether a magnet has a net moment or is an antiferromagnet in 82 of 96, made strong magnets' net moments 14% too large on average, and gave moments to 13 of 22 that have no magnetic order. Its competing phases and elements may have used any of our builds. Put on one zero, their energies agreed within 0.13 meV per atom in nine of ten, but about one magnetic run in fifty ended in another state."}, "notes": ["The moments are spins alone, and a site's is that within a sphere whose radius is about 0.4 of its atom's shortest bond.", "A label such as Ti1 counts that element's sites, in the structure's order.", "The values with spin–orbit coupling rest on a further run, with no atom moved and the spins started along c. All the others leave it out.", "Moments that are too large can reverse the polarisation's sign, as they do in iron.", "In our tests r²SCAN made most magnetic metals' net moments too large, a few by over half. A weak moment can be several times too large, and even a large one may not be real."], "caution": "Some of these results are doubtful; see the notes after them.", "values": {"magnetic_order": "ferromagnetic", "kind_of_order_is_decided_in_this_method": false, "net_moment_μB_per_formula_unit": 0.25, "magnetisation_T": 0.041, "site_moments_μB": {"Ti1": -0.24, "Ti2": -0.05, "Ta": -0.09, "Mn1": 0.65, "Mn2": 0.15}, "spin_polarisation_at_fermi_level_percent": -20, "with_spin_orbit": {"sizes_of_spin_moments_μB": {"Ti": {"from": 0.05, "to": 0.24}, "Mn": {"from": 0.16, "to": 0.67}}, "net_spin_moment_μB_per_formula_unit": 0.27}, "without_it_on_the_same_k_points": {"sizes_of_spin_moments_μB": {"Ti": {"from": 0.05, "to": 0.25}, "Mn": {"from": 0.17, "to": 0.68}}, "net_spin_moment_μB_per_formula_unit": 0.28}, "list_of_orders": [{"order": "parallel spins", "energy_meV_per_magnetic_atom": 0}, {"order": "spins opposed in all of the Mn1–Ti1 pairs at 2.54 Å, none of the Mn1–Mn1 pairs at 3.00 Å and none of the Mn1–Ti1 pairs at 8.68 Å", "energy_meV_per_magnetic_atom": 0.7}, {"order": "spins opposed in half of the Mn1–Mn1 pairs at 3.00 Å (0.1 μB on Ti and 0.4 μB on Mn)", "energy_meV_per_magnetic_atom": 16.0}]}, "structure": {"cell": {"a": 3.029, "b": 21.444, "c": 4.38}, "sites": [["Ti", "4c", 0, 0.0471, 0.25], ["Ti", "4c", 0, 0.2366, 0.25], ["Ta", "4c", 0, 0.8572, 0.25], ["Mn", "4c", 0, 0.4521, 0.25], ["Mn", "4c", 0, 0.6459, 0.25]], "relaxed_in": "r²SCAN", "starting_structure": "a calculated one from the Alexandria database"}, "ground_state": {"method": "r²SCAN", "program": "dft", "energy_above_hull_meV_per_atom": 22}, "notes_on_the_results": {"notes": ["By their coarse meshes of k-points, the list's energies can be several meV off.", "The polarisation is averaged over about 0.1 eV, and is negative since it favours the minority spin.", "The magnetic order is undecided, since the lowest states are too close to rank with confidence. The values are for one of them.", "This is the lowest state found from 41 collinear starts. The list's distances and energies, per magnetic atom, are from rougher runs with fewer k-points, on the structure relaxed from parallel spins. With the two compared states relaxed and with the full k-points, the best other state lies 0.5 meV per magnetic atom higher. The list leaves out further states, from +17.1 up. The atoms that count as magnetic here are half of the Mn."]}}